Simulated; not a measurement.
{"formula": "Sr2ZnSbP", "space_group": "Cmc2_1", "property": "Pockels effect", "method": {"name": "r²SCAN perturbation theory for χ⁽²⁾, the Raman tensors and the Born charges, and r²SCAN+rVV10 finite displacements for the vibrations at Γ, in a clamped cell at 0 K and at low optical frequency", "program": "The DFT code, with our own scripts for combining those by Veithen, Gonze and Ghosez's formula", "known_error": "In our tests on three crystals whose gaps in r²SCAN are under 1.5 eV, CdSe's r was 0.9 times the measured one, GaAs's 1.4 times, and CuCl's had the wrong sign."}, "notes": ["r is in Voigt's notation, with x, y and z along a, b and c. Symmetry gives the entries that aren't listed, and all change sign in the inverted crystal.", "Each largest value is over all polarisations of the light and directions of the field. The field's sense, which isn't given, is the one that makes r positive, and its parts' signs follow that.", "A field E changes the refractive index n by −n³rE/2.", "The values leave out spin–orbit coupling."], "caution": "The crystal's structure or ground state is in some doubt; see the notes after the results.", "values": {"largest_r_pm_per_V": 1.26, "largest_n3r_pm_per_V": 34.7, "largest_n3r_over_the_permittivity_along_the_field_pm_per_V": 2.16, "of_the_largest_r": {"light_polarised": "at θ = 47° from z and φ = 0° from x", "field": "at θ = 78° from z and φ = 0° from x", "electrons_part_pm_per_V": 0.91, "ions_part_pm_per_V": 0.35, "clamped_permittivity_along_the_field": 16.1, "vibrations_that_give_most": [{"frequency_cm-1": 209, "part_pm_per_V": 0.85, "kinetic_energy": "86% on P and 13% on Sr"}, {"frequency_cm-1": 101, "part_pm_per_V": -0.25, "kinetic_energy": "66% on Sr, 20% on Sb and 12% on Zn"}, {"frequency_cm-1": 84, "part_pm_per_V": -0.21, "kinetic_energy": "76% on Sr and 16% on Sb"}]}, "r_pm_per_V": {"r51": -1.24, "r42": 0.86, "r13": -0.73, "r33": 0.31, "r23": 0.18}, "electrons_parts_pm_per_V": {"r51": -0.9, "r42": 0.55, "r13": -0.76, "r33": 0.58, "r23": 0.58}, "ions_parts_pm_per_V": {"r51": -0.33, "r42": 0.31, "r13": 0.03, "r33": -0.28, "r23": -0.4}, "refractive_indices_for_light_polarised": {"along a": 3.141, "along b": 2.814, "along c": 2.876}}, "structure": {"cell": {"a": 4.351, "b": 18.385, "c": 7.192}, "sites": [["Sr", "4a", 0, 0.0115, 0], ["Sr", "4a", 0, 0.1925, 0.2413], ["Zn", "4a", 0, 0.3741, 0.0696], ["Sb", "4a", 0, 0.1657, 0.7455], ["P", "4a", 0, 0.4282, 0.7765]], "relaxed_in": "r²SCAN+rVV10", "starting_structure": "a calculated one, made by putting other elements into a structure from the Materials Project or the Crystallography Open Database and relaxing it with the learned potential PET-OMat"}, "ground_state": {"method": "r²SCAN+rVV10", "program": "dft", "energy_above_hull_meV_per_atom": 0, "magnetic_order": "none"}, "notes_on_the_results": {"notes": ["The electrons' response keeps r²SCAN's own gap, which is about 0.6 eV on its k-mesh, though a mesh can miss the band edges. The cell is clamped, as above its acoustic resonances, so the part that a piezoelectric strain adds is left out.", "The product n³r is largest for about the same light and field as r.", "The ratio of n³r to the clamped permittivity along the field is largest for about the same light and field as r.", "The remaining notes are on the crystal's structure and ground state.", "In r²SCAN+rVV10, a gap as narrow as this crystal's is often half the real one, or less."]}, "run_times": {"this_property": ["r²SCAN DFPT Raman tensors and χ⁽²⁾ with their ground state (10 atoms, 36 k-points, 972-point k-mesh for the density and further k-points of its own for the field's response): 17 min on 16 vCPUs (Intel Xeon).", "r²SCAN+rVV10 finite-difference Γ-point phonons with their ground state (10 atoms, 120 k-points): 3.6 min on 16 vCPUs (Intel Xeon).", "r²SCAN DFPT permittivity and Born charges with their ground state (10 atoms, 120 k-points, 720-point k-mesh for the density and further k-points of its own for the field's response): 3.6 min on 16 vCPUs (AMD EPYC).", "Together these used 6.6 vCPU-hours."]}}